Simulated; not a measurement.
{"series": "Loss of SiH3 from B(SiH3)Z2 as a radical, in the gas", "what_changes": "the ligand Z, which stays", "about": "These values are gathered from the members' own records, and the series may have further members that aren't given here. A pair of members is compared in the methods that have both. The methods disagree on it if two put it in opposite orders, each by more than any stated margin, and it's otherwise too close to tell if one is within that margin. Signs are counted likewise. A percentage is null where the mean size is within the margin. Agreement between methods doesn't show that they're right.", "quantities": [{"quantity": "the reaction's enthalpy at 298 K, in kJ/mol", "methods_and_checks": ["Single points, in Gaussian bases, on PBE0-D3(BJ) structures, with shared vibrational and spin–orbit terms. CCSD(T) is in a triple-zeta basis, with MP2's correction to quadruple zeta. A member may never have been made. The check that follows covers only the members that are marked as within it. On 36 measured main-group bond enthalpies (nearly all to H, halogens or alkyls, and none of them to Ga or In), ωB97M-V is off by a mean of 10 kJ/mol (3.1%), and passes the marks that were set beforehand."], "members": [{"member": "BH2(SiH3) (Z = H)", "ωB97M-V": 366.3, "PBE0-D3(BJ)": 350.3, "r²SCAN-D4": 335.5, "ωB97M(2)": 360.1, "CCSD(T)": 355.7}, {"member": "BMe2(SiH3) (Z = Me)", "ωB97M-V": 357.6, "PBE0-D3(BJ)": 339.4, "r²SCAN-D4": 323.1, "ωB97M(2)": 353.6, "CCSD(T)": 349.8}, {"member": "B(SiH3)3 (Z = SiH3, silyl)", "ωB97M-V": 343.9, "PBE0-D3(BJ)": 332.9, "r²SCAN-D4": 318.0, "ωB97M(2)": 343.4, "CCSD(T)": 337.2}, {"member": "B(SiH3)Cl2 (Z = Cl)", "ωB97M-V": 365.9, "PBE0-D3(BJ)": 345.6, "r²SCAN-D4": 327.7, "ωB97M(2)": 361.1, "CCSD(T)": 355.9}], "agreement": {"margin": 4.0, "all methods": {"on_each_member's_sign": {"agree": 4, "disagree": 0}, "on_each_pair's_order": {"agree": 5, "disagree": 0, "too_close_to_tell": 1}}, "PBE0-D3(BJ) against ωB97M-V": {"on_each_member's_sign": {"agree": 4, "disagree": 0}, "on_each_pair's_order": {"agree": 5, "disagree": 0, "too_close_to_tell": 1}, "mean_difference": -16.4, "mean_absolute_difference_as_percent_of_the_mean_size": 4.6, "mean_absolute_difference_in_changes_between_members_as_percent_of_their_mean_size": 39.9}, "r²SCAN-D4 against ωB97M-V": {"on_each_member's_sign": {"agree": 4, "disagree": 0}, "on_each_pair's_order": {"agree": 5, "disagree": 0, "too_close_to_tell": 1}, "mean_difference": -32.3, "mean_absolute_difference_as_percent_of_the_mean_size": 9.0, "mean_absolute_difference_in_changes_between_members_as_percent_of_their_mean_size": 53.8}, "ωB97M(2) against ωB97M-V": {"on_each_member's_sign": {"agree": 4, "disagree": 0}, "on_each_pair's_order": {"agree": 5, "disagree": 0, "too_close_to_tell": 1}, "mean_difference": -3.87, "mean_absolute_difference_as_percent_of_the_mean_size": 1.1, "mean_absolute_difference_in_changes_between_members_as_percent_of_their_mean_size": 23.7}, "CCSD(T) against ωB97M-V": {"on_each_member's_sign": {"agree": 4, "disagree": 0}, "on_each_pair's_order": {"agree": 5, "disagree": 0, "too_close_to_tell": 1}, "mean_difference": -8.78, "mean_absolute_difference_as_percent_of_the_mean_size": 2.4, "mean_absolute_difference_in_changes_between_members_as_percent_of_their_mean_size": 18.4}}}, {"quantity": "the length of the bond that breaks, in Å", "methods_and_checks": ["Relaxed in PBE0-D3(BJ), in the DFT code. On 33 measured gas-phase bond lengths, PBE0-D3(BJ) is off by a mean of 0.009 Å (0.5%), and passes the marks that were set beforehand."], "members": [{"member": "BH2(SiH3) (Z = H)", "PBE0-D3(BJ)": 2.008}, {"member": "BMe2(SiH3) (Z = Me)", "PBE0-D3(BJ)": 2.031}, {"member": "B(SiH3)3 (Z = SiH3, silyl)", "PBE0-D3(BJ)": 1.999}, {"member": "B(SiH3)Cl2 (Z = Cl)", "PBE0-D3(BJ)": 2.019}]}]}